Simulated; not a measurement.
{"formula": "La8ZnSi2", "space_group": "C2/m", "property": "relaxed structure and formation energy", "method": {"name": "r²SCAN", "program": "dft", "known_error": "On alloys and other crystals with few anions or none in our tests, it missed measured formation enthalpies by 0.05 eV per atom and volumes by 1.5% on average. Its competing phases and elements may have used any of our builds. Put on one zero, their energies agreed within 0.13 meV per atom in nine of ten, but about one magnetic run in fifty ended in another state."}, "notes": ["A learned potential took the relaxation's first steps, and DFT finished it. No distortion of lower symmetry was looked for, except any that an order of spins or orbitals brings, so the crystal may be unstable against one.", "The hull is built from a list of measured and predicted phases of these elements, in the same method. Most of those were relaxed by a learned potential and then loosely by DFT, which in a few left the potential's cell as it was.", "The states at the Fermi level are averaged over about 0.1 eV.", "A label such as La1 counts that element's sites, in the structure's order.", "The formation energy is relative to double hcp La, hcp Zn and diamond Si.", "Our list of phases has no other structure of this formula, so none was compared."], "caution": "Some of these results are doubtful; see the notes after them.", "structure": {"cell": {"a": 18.722, "b": 4.92, "c": 7.602, "beta": 109.69}, "sites": [["La", "4i", 0.0878, 0, 0.4614], ["La", "4i", 0.1648, 0, 0.9636], ["La", "4i", 0.2918, 0, 0.6851], ["La", "4i", 0.4848, 0, 0.2342], ["Zn", "2a", 0, 0, 0], ["Si", "4i", 0.3222, 0, 0.2979]], "relaxed_in": "r²SCAN", "before_relaxation": {"source": "a calculated one from the Alexandria database", "space_group": "C2/m", "cell": {"a": 18.405, "b": 4.909, "c": 7.7, "beta": 109.66}, "sites": [["La", "4i", 0.0905, 0, 0.4623], ["La", "4i", 0.1667, 0, 0.9573], ["La", "4i", 0.2934, 0, 0.6892], ["La", "4i", 0.4823, 0, 0.2358], ["Zn", "2a", 0, 0, 0], ["Si", "4i", 0.3198, 0, 0.3039]]}}, "values": {"formation_energy_eV_per_atom": -0.341, "energy_above_hull_meV_per_atom": 53, "cohesive_energy_eV_per_atom": 4.18, "band_gap_eV": 0.0, "states_at_fermi_level_per_eV_per_atom": 1.0, "unenhanced_sommerfeld_coefficient_mJ_per_K2_per_mol_of_atoms": 2.35, "density_g_per_cm3": 6.21, "volume_Å3_per_atom": 29.97, "magnetic_order": "ferromagnetic", "kind_of_order_is_decided_in_this_method": false, "net_moment_μB_per_formula_unit": 0.61, "dimensions_of_bonding": 3, "is_polar": false, "nearest_neighbours_Å": {"La–Zn": 3.11, "La–Si": 3.18}, "neighbours": {"La1": "2 Si at 3.19 Å, 9 La at 3.24 to 3.92 Å and 1 Zn at 3.33 Å", "La2": "3 Si (1 at 3.18 and 2 at 3.22 Å), 1 Zn at 3.19 Å and 8 La at 3.52 to 3.92 Å", "La3": "3 Si (1 at 3.18 and 2 at 3.29 Å) and 9 La at 3.52 to 4.02 Å", "La4": "2 Zn at 3.11 Å, 1 Si at 3.24 Å and 9 La (2 at 3.24 and 7 at 3.65 to 4.02 Å)", "Zn": "8 La (4 at 3.11, 2 at 3.19 and 2 at 3.33 Å) [distorted cube]", "Si": "9 La at 3.18 to 3.29 Å"}, "lowest_mixture_of_other_formulas": [{"formula": "La5Si3", "space_group": "I4/mcm", "share_of_atoms": 0.485, "formation_energy_eV_per_atom": -0.676, "structure_is_from": "the Materials Project"}, {"formula": "La2Zn", "space_group": "I4/mmm", "share_of_atoms": 0.273, "formation_energy_eV_per_atom": -0.242, "structure_is_by_analogy": true}, {"formula": "La", "share_of_atoms": 0.242}], "energy_above_that_mixture_meV_per_atom": 53}, "notes_on_the_results": {"notes": ["The magnetic order is undecided, since the lowest states are too close to rank with confidence. DFT often gives a metal weak moments that the real one lacks, so this one's may not be real."]}, "run_times": {"relaxation_and_ground_state": ["The learned potential PET-MAD, first guess at the structure, which DFT may not use (11 atoms): 10 s on 4 vCPUs (AMD EPYC).", "r²SCAN single point, 2 runs (11 atoms): 20 s (96 k-points, light settings) and 75 s (36 k-points, spin-polarised) on 4 vCPUs.", "r²SCAN single point, 16 runs: from 14 s (11 atoms, 96 k-points, spin-polarised, light settings) to 72 s (11 atoms, 336 k-points, spin-polarised) on 16 vCPUs (AMD EPYC), summing to 6.8 min.", "r²SCAN relaxation, 2 runs (11 atoms, 135 k-points, spin-polarised): 41 s (2 steps) and 2.5 min (9 steps) on 16 vCPUs (AMD EPYC).", "r²SCAN single point with band energies (11 atoms, 336 k-points, bands at 233 k-points, spin-polarised): 89 s on 16 vCPUs (AMD EPYC).", "Together these used 3.2 vCPU-hours."]}}